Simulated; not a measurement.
{"formula": "Cs2Ni3S4", "space_group": "Fmmm", "property": "electric field gradients and quadrupole couplings", "method": {"name": "r²SCAN", "program": "our DFT code", "known_error": "In our tests on 74 crystals, 83 quadrupole couplings of various elements lay typically 10% from the measured ones, and within 25% four times in five, though small ones can be far off."}, "notes": ["The gradients are for atoms at rest. Vzz is the tensor's principal value of largest size. A coupling is the size of eQVzz/h, for the isotope's tabulated quadrupole moment Q (Stone, IAEA, INDC(NDS)-0833, 2021). A site's number counts its element's sites in the structure's order.", "The remaining notes are on the crystal's structure and ground state.", "The gap in r²SCAN is typically 20 to 30% too narrow, by our tests."], "caution": "Some of these results are doubtful; see the notes after them.", "structure": {"cell": {"a": 5.916, "b": 10.046, "c": 14.872}, "sites": [["Cs", "8i", 0, 0, 0.337], ["Ni", "4a", 0, 0, 0], ["Ni", "8e", 0.25, 0.25, 0], ["S", "16m", 0, 0.1676, 0.0953]], "relaxed_in": "r²SCAN", "starting_structure": "a calculated one from the Materials Project"}, "values": {"sites": {"Cs": {"Vzz_1e21_V_per_m2": -5.49, "asymmetry": 0.51, "isotope": "133Cs", "quadrupole_coupling_size_MHz": 0.455, "highest_NQR_line_MHz": 0.095}, "Ni1": {"Vzz_1e21_V_per_m2": -11.4, "asymmetry": 0.46, "isotope": "61Ni", "quadrupole_coupling_size_MHz": 44.6, "highest_NQR_line_MHz": 23.1}, "Ni2": {"Vzz_1e21_V_per_m2": -12.0, "asymmetry": 0.42, "isotope": "61Ni", "quadrupole_coupling_size_MHz": 47.0, "highest_NQR_line_MHz": 24.2}, "S": {"Vzz_1e21_V_per_m2": -1.97, "asymmetry": 0.19, "Vzz_axis": "along c", "isotope": "33S", "quadrupole_coupling_size_MHz": 3.3, "highest_NQR_line_MHz": 1.66}}}, "ground_state": {"method": "r²SCAN", "program": "our DFT code", "energy_above_hull_meV_per_atom": 0, "magnetic_order": "none"}, "notes_on_the_results": {"notes": ["By Löwdin's projections, S's p orbital along the axis of Vzz holds 1.57 electrons, and the two across it 1.53 each on average. These counts move charge from anions to cations, so they compare only between sites with like neighbours, and to about 0.03 electron. In our tests an imbalance of under 0.2 electron followed the gradient poorly.", "The gradient at Ni1 and Ni2 is less sure than the known error says. In our repeats of gradients over 0.3 × 10²¹ V/m² that passed our other checks, our DFT code's and VASP's sizes differed by over a quarter at 17 of 48 sites of Ni and 12 of 44 of Ir, against 4% of all others."]}, "run_times": {"this_property": ["Our DFT code, r²SCAN single point with electric field gradients (9 atoms, 192 k-points): 14 s on 4 vCPUs (AMD EPYC).", "Our DFT code, r²SCAN single point (9 atoms, 192 k-points): 22 s on 4 vCPUs (AMD EPYC).", "Together these used 2.4 vCPU-minutes."]}}